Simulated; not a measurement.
{"formula": "RbAsH2", "space_group": "Pmmn", "property": "spin–orbit splittings at the band edges", "method": {"name": "r²SCAN with spin–orbit coupling", "program": "dft", "known_error": "In our tests on 11 semiconductors with no atom heavier than tellurium, r²SCAN's split-off energies were typically 5% under the measured ones (in Carrier and Wei, arXiv:cond-mat/0403409), while its gaps are usually too narrow, and its spin splittings have had only one test against measurement (Sakano et al., arXiv:1205.3005)."}, "notes": ["The bands, and so the gap, were made self-consistent with spin–orbit coupling, with no atom moved.", "The crystal has an inversion, which with time reversal keeps every level twofold, so no band's spins are split.", "The remaining notes are on the crystal's structure and ground state.", "The gap in r²SCAN is typically 20 to 30% too narrow, by our tests."], "structure": {"origin_choice": 2, "cell": {"a": 4.634, "b": 5.719, "c": 7.408}, "sites": [["Rb", "2a", 0.25, 0.25, 0.2458], ["As", "2a", 0.25, 0.25, 0.7665], ["H", "4f", 0.0138, 0.25, 0.6232]], "relaxed_in": "r²SCAN", "starting_structure": "a calculated one from the Alexandria database"}, "values": {"r²SCAN_gap_without_the_coupling_eV": 2.04, "r²SCAN_gap_with_the_coupling_eV": 2.04, "valence_top_at": "Γ", "conduction_bottom_at": "Γ", "valence_spin_splitting_meV": 0, "valence_spin_splitting_coefficient_α_eV_Å": 0, "conduction_spin_splitting_meV": 0, "conduction_spin_splitting_coefficient_α_eV_Å": 0}, "ground_state": {"method": "r²SCAN", "program": "dft", "energy_above_hull_meV_per_atom": 0, "magnetic_order": "none"}, "notes_on_the_results": {"notes": ["Without the coupling, neither edge is a threefold level that lies clear of the other bands, so no split-off energy is given."]}, "run_times": {"this_property": ["r²SCAN+SOC single point with band energies (8 atoms, 54 k-points, with a search for the band edges over many further k-points): 5 s on 16 vCPUs (Intel Xeon)."]}}